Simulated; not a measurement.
{"material": "amorphous SiO₂/largely crystalline HfO₂ with an oxide layer of 50% Sn and 50% Te", "family": "dipole layers between amorphous silica and largely crystalline hafnia", "design": {"dopant": "Sn", "codopant": "Te", "share": 50}, "added_cations_1e14_per_cm2": {"Sn": 3.63, "Te": 3.63}, "method": "Learned potentials made this structure. NEP89 quenched the two films, and PET-MAD relaxed them, and then, with every mass set to 25 u, melted the middle of the stack at 5000 K, held it at 3200 K for 4.5 ps, cooled it to 1400 K in 9 ps and then to 100 K, and relaxed it. r²SCAN at 500 eV (PAW, Γ point, dipole correction) then relaxed it for up to 12 steps, towards 0.12 eV/Å. Atoms tagged 0 stayed where the potentials put them, and those tagged 2 moved as one body. The undoped stacks' and crystalline oxides' values were calculated beforehand in the DFT code, with the same PAW files. A threshold shift is the vacuum step of a blank, which is the same stack with a layer of HfO₂, less this stack's.", "check_against_measurements": "This method missed its check: for six elements, differences between mean shifts were 0.32 V off, where 0.25 was allowed and predicting no change gives 0.44. That supports a large change's direction, and not its size. The other quantities are unchecked. No measured shift was compared for Sn. No measured shift was compared for Te.", "limits": "There is no silicon channel, gate metal or fixed charge, and the layer was put at the interface by hand. The potentials have no explicit long-range electrostatics. PET-MAD's energies favour large dipoles more than r²SCAN's do, so it probably exaggerates differences between layers. The slab's free faces can set its gap. The melt's height is fixed by an assumed volume for each oxide, which the added thickness mostly repeats.", "note": "This is one small glass. Its step scatters from glass to glass by 0.6 to 1.2 V, depending on the layer, so only the mean of many is a prediction. A state's shares are as the DFT code divides it among the atoms, and another division would give other shares.", "zero_of_the_shifts": "The blank only adds HfO₂ to HfO₂, which should shift nothing, yet its vacuum step lies 0.26 ± 0.05 V from that of the stack with no layer, for an unknown cause. So the zero of these shifts is unsure by about that much, and those from the blank were mostly more negative than the measured ones.", "threshold_shift_of_all_cells_V": {"mean": -0.39, "standard_error": 0.078, "cells": 126, "mean_from_the_stack_with_no_layer": -0.134}, "r2SCAN": {"vacuum_step_hafnia_less_silica_eV": -0.816, "slab_gap_eV": 3.69, "highest_filled_state_shares": {"O": 0.95, "Si": 0.0, "Hf": 0.04, "Sn": 0.0, "Te": 0.0}, "lowest_empty_state_shares": {"O": 0.54, "Si": 0.02, "Hf": 0.03, "Sn": 0.29, "Te": 0.13}, "threshold_shift_V": 0.269, "largest_force_left_eV_per_angstrom": 0.102, "dopants": {"Sn": {"effective_coordination_number": 5.12, "oxygen_bond_angstrom": 2.036, "share_of_its_oxygens_on_Si": 0.12, "share_of_its_oxygens_on_Hf": 0.35}, "Te": {"effective_coordination_number": 3.1, "oxygen_bond_angstrom": 1.904, "share_of_its_oxygens_on_Si": 0.0, "share_of_its_oxygens_on_Hf": 0.46}}, "Si_O_Si_bridges": 47, "oxygens_on_one_Si": 2, "O_O_bonds": 0}, "structure_from_the_learned_potentials": {"cell_angstrom": [10.5, 10.5, 30.0], "elements": "O O Si Si O O O O O Si O O O Si Si Si O O Si O Si O O Si O Si O Si O O O O O O O Si Si O Si O Si Si Si O O O Si Si O Si O O O O Si O O Si O O O O O O Si O O O O O Si O Hf O O O O Hf Hf Hf O O O O O Hf O Hf O Hf O O O O Hf Hf O O Hf O O O Hf Hf Hf O O O O Hf O O Hf O O Hf Hf O O O O O O O O Hf O Hf O O O O Hf O O O Hf Hf O Hf O O Hf O O O O Sn Sn O O O Te O O O Te O O Te O O Sn O O O Sn Te", "tags": "010111000101001111101011001110110110000000100001010000011011101101010011221212221111212121112222121211121222112221121122122111121112122122211212111111111111111111111111", "positions_angstrom": [[4.548, 9.423, 6.433], [9.837, 3.569, 9.454], [1.286, 8.733, 9.042], [0.563, 2.599, 9.885], [4.523, 10.259, 12.413], [0.07, 1.51, 10.963], [8.358, 1.677, 8.603], [8.595, 7.397, 7.896], [8.01, 4.345, 7.708], [4.278, 6.45, 10.472], [7.079, 8.586, 5.943], [7.769, 9.011, 14.906], [4.397, 6.359, 8.82], [4.321, 5.8, 7.323], [5.212, 9.418, 11.191], [3.378, 0.93, 12.462], [8.892, 8.712, 10.03], [7.827, 5.047, 12.38], [9.082, 5.935, 11.761], [0.946, 1.65, 8.585], [9.368, 7.348, 9.287], [2.76, 8.645, 8.354], [6.022, 1.632, 9.848], [3.742, 3.688, 13.781], [8.089, 6.135, 5.717], [7.242, 4.876, 6.364], [4.616, 10.173, 9.836], [4.412, 1.307, 9.736], [1.78, 0.439, 12.532], [6.336, 0.711, 5.461], [4.571, 7.956, 10.996], [2.758, 5.992, 10.922], [6.229, 2.314, 7.5], [2.832, 9.552, 14.407], [2.514, 4.313, 12.888], [0.662, 1.818, 6.974], [0.393, 9.435, 6.367], [3.767, 2.085, 8.435], [6.037, 2.273, 5.903], [2.039, 2.406, 6.398], [8.977, 3.139, 8.172], [6.831, 1.205, 8.501], [0.541, 0.071, 11.501], [0.237, 0.528, 6.068], [6.647, 10.227, 7.88], [4.456, 2.57, 5.762], [3.451, 2.866, 7.018], [8.478, 8.888, 11.584], [1.895, 8.942, 5.926], [1.721, 4.896, 11.588], [9.952, 2.892, 6.889], [6.951, 3.549, 5.391], [3.434, 4.455, 7.3], [9.718, 8.455, 5.774], [8.378, 7.651, 6.309], [3.515, 1.71, 11.012], [1.599, 3.669, 10.514], [3.227, 8.516, 6.78], [9.656, 9.935, 12.156], [0.165, 5.422, 11.99], [3.723, 2.056, 13.573], [3.613, 6.975, 6.453], [5.267, 4.22, 13.392], [5.456, 5.624, 11.257], [6.135, 9.835, 6.383], [8.882, 6.076, 10.152], [0.512, 7.299, 9.219], [9.537, 0.434, 16.209], [0.296, 9.447, 7.98], [5.799, 5.492, 6.757], [6.204, 5.407, 12.709], [1.25, 9.574, 10.423], [1.494, 0.022, 23.079], [5.329, 8.777, 22.6], [8.885, 8.793, 18.871], [0.126, 0.026, 24.552], [1.154, 7.091, 20.995], [9.331, 1.772, 24.179], [1.494, 7.022, 23.078], [9.331, 8.771, 24.182], [1.525, 3.605, 17.284], [9.202, 2.083, 18.554], [8.923, 5.3, 18.998], [1.723, 9.262, 16.673], [5.374, 7.025, 24.558], [7.803, 7.078, 19.078], [8.186, 0.022, 24.607], [5.093, 5.184, 20.5], [2.606, 1.772, 22.795], [10.333, 5.334, 20.506], [7.81, 6.775, 16.91], [3.94, 3.522, 20.709], [0.127, 7.025, 24.552], [8.186, 3.523, 24.606], [4.079, 8.771, 24.183], [6.743, 7.023, 23.084], [3.905, 4.696, 18.454], [0.079, 5.278, 22.595], [2.518, 10.47, 19.338], [7.854, 1.773, 22.796], [1.151, 8.829, 19.128], [9.779, 3.291, 15.542], [7.843, 3.539, 19.223], [1.494, 3.523, 23.078], [5.061, 8.705, 20.454], [8.185, 7.022, 24.609], [5.375, 0.024, 24.556], [7.855, 5.274, 22.795], [5.018, 8.627, 15.952], [5.073, 1.758, 20.484], [7.857, 8.772, 22.796], [5.375, 3.524, 24.558], [4.078, 5.272, 24.184], [6.31, 5.126, 18.79], [1.247, 3.359, 20.882], [4.079, 1.771, 24.185], [7.573, 10.418, 19.124], [6.473, 6.917, 20.835], [0.08, 8.777, 22.595], [5.328, 5.277, 22.601], [1.506, 1.327, 15.737], [0.126, 3.524, 24.55], [2.934, 3.523, 24.606], [3.922, 6.861, 20.499], [3.658, 8.827, 18.929], [10.332, 1.78, 20.456], [6.517, 3.623, 20.934], [6.744, 0.022, 23.084], [6.433, 10.453, 20.88], [9.221, 3.491, 20.733], [2.636, 6.702, 17.294], [2.934, 0.022, 24.607], [2.345, 7.176, 19.241], [0.079, 1.777, 22.593], [2.608, 8.773, 22.792], [1.213, 0.107, 20.949], [9.33, 5.272, 24.18], [6.742, 3.523, 23.084], [5.328, 1.778, 22.6], [2.424, 3.396, 19.186], [6.576, 1.844, 19.12], [2.933, 7.022, 24.605], [10.223, 8.826, 20.496], [2.606, 5.273, 22.794], [3.936, 10.496, 20.787], [6.997, 0.106, 17.157], [9.127, 0.15, 20.531], [6.525, 7.48, 15.532], [0.1, 2.118, 16.974], [1.135, 1.578, 18.801], [10.403, 5.776, 16.438], [8.813, 7.466, 12.336], [8.817, 4.939, 15.837], [1.41, 5.313, 19.253], [3.656, 1.698, 18.938], [7.684, 3.906, 17.038], [5.327, 4.364, 17.161], [2.26, 6.615, 14.725], [3.427, 4.046, 15.344], [7.766, 0.305, 15.5], [6.402, 8.703, 18.979], [6.866, 9.329, 11.535], [1.867, 5.225, 16.104], [6.27, 6.67, 13.72], [9.173, 7.074, 20.672], [5.256, 5.955, 16.257], [3.166, 8.045, 15.784], [1.133, 10.1, 15.06]]}, "structure_after_r2SCAN": {"cell_angstrom": [10.5, 10.5, 30.0], "elements": "O O Si Si O O O O O Si O O O Si Si Si O O Si O Si O O Si O Si O Si O O O O O O O Si Si O Si O Si Si Si O O O Si Si O Si O O O O Si O O Si O O O O O O Si O O O O O Si O Hf O O O O Hf Hf Hf O O O O O Hf O Hf O Hf O O O O Hf Hf O O Hf O O O Hf Hf Hf O O O O Hf O O Hf O O Hf Hf O O O O O O O O Hf O Hf O O O O Hf O O O Hf Hf O Hf O O Hf O O O O Sn Sn O O O Te O O O Te O O Te O O Sn O O O Sn Te", "tags": "010111000101001111101011001110110110000000100001010000011011101101010011221212221111212121112222121211121222112221121122122111121112122122211212111111111111111111111111", "positions_angstrom": [[4.548, 9.423, 6.433], [9.82, 3.533, 9.476], [1.286, 8.733, 9.042], [0.552, 2.563, 9.89], [4.504, 10.166, 12.379], [0.094, 1.478, 10.988], [8.358, 1.677, 8.603], [8.595, 7.397, 7.896], [8.01, 4.345, 7.708], [4.276, 6.389, 10.455], [7.079, 8.586, 5.943], [7.804, 8.698, 14.692], [4.397, 6.359, 8.82], [4.321, 5.8, 7.323], [5.226, 9.339, 11.172], [3.339, 0.805, 12.406], [8.884, 8.671, 10.042], [7.839, 4.901, 12.238], [9.095, 5.835, 11.693], [0.946, 1.65, 8.585], [9.373, 7.327, 9.279], [2.76, 8.645, 8.354], [6.0, 1.612, 9.843], [3.772, 3.538, 13.65], [8.089, 6.135, 5.717], [7.242, 4.876, 6.364], [4.65, 10.108, 9.815], [4.401, 1.245, 9.708], [1.761, 0.314, 12.561], [6.336, 0.711, 5.461], [4.596, 7.871, 11.009], [2.755, 5.954, 10.906], [6.229, 2.314, 7.5], [2.778, 9.084, 14.224], [2.535, 4.174, 12.794], [0.662, 1.818, 6.974], [0.393, 9.435, 6.367], [3.767, 2.085, 8.435], [6.037, 2.273, 5.903], [2.039, 2.406, 6.398], [8.977, 3.139, 8.172], [6.831, 1.205, 8.501], [0.519, 0.02, 11.52], [0.237, 0.528, 6.068], [6.647, 10.227, 7.88], [4.456, 2.57, 5.762], [3.451, 2.866, 7.018], [8.473, 8.803, 11.599], [1.895, 8.942, 5.926], [1.732, 4.836, 11.54], [9.952, 2.892, 6.889], [6.951, 3.549, 5.391], [3.434, 4.455, 7.3], [9.718, 8.455, 5.774], [8.378, 7.651, 6.309], [3.44, 1.581, 10.957], [1.622, 3.633, 10.444], [3.227, 8.516, 6.78], [9.636, 9.87, 12.166], [0.172, 5.324, 11.945], [3.719, 1.916, 13.505], [3.613, 6.975, 6.453], [5.304, 4.018, 13.248], [5.44, 5.478, 11.143], [6.135, 9.835, 6.383], [8.9, 6.022, 10.094], [0.512, 7.299, 9.219], [9.493, 0.043, 16.049], [0.296, 9.447, 7.98], [5.799, 5.492, 6.757], [6.216, 5.227, 12.564], [1.24, 9.559, 10.422], [1.35, -0.493, 22.786], [5.184, 8.262, 22.307], [8.762, 8.288, 18.606], [-0.019, -0.489, 24.259], [1.015, 6.582, 20.721], [9.187, 1.257, 23.886], [1.349, 6.508, 22.785], [9.187, 8.256, 23.889], [1.476, 3.207, 16.961], [9.171, 1.74, 18.251], [8.834, 4.805, 18.717], [2.036, 9.14, 16.647], [5.23, 6.51, 24.265], [7.695, 6.564, 18.855], [8.041, -0.493, 24.314], [4.977, 4.684, 20.228], [2.461, 1.257, 22.502], [10.213, 4.82, 20.222], [7.793, 6.337, 16.653], [3.807, 3.025, 20.415], [-0.018, 6.51, 24.259], [8.041, 3.008, 24.313], [3.934, 8.256, 23.89], [6.598, 6.508, 22.791], [3.819, 4.276, 18.202], [-0.066, 4.763, 22.302], [2.398, 9.951, 18.927], [7.709, 1.258, 22.503], [1.019, 8.282, 18.83], [9.679, 2.888, 15.261], [7.733, 3.057, 18.942], [1.349, 3.008, 22.785], [4.936, 8.202, 20.172], [8.041, 6.507, 24.316], [5.23, -0.491, 24.264], [7.71, 4.758, 22.502], [5.03, 8.379, 15.693], [4.949, 1.251, 20.175], [7.712, 8.257, 22.503], [5.23, 3.009, 24.265], [3.933, 4.757, 23.891], [6.223, 4.701, 18.52], [1.127, 2.855, 20.572], [3.934, 1.256, 23.892], [7.438, 9.888, 18.86], [6.357, 6.418, 20.571], [-0.065, 8.262, 22.302], [5.183, 4.762, 22.308], [1.434, 0.975, 15.401], [-0.019, 3.009, 24.257], [2.789, 3.008, 24.313], [3.805, 6.359, 20.29], [3.553, 8.273, 18.657], [10.229, 1.298, 20.145], [6.379, 3.131, 20.634], [6.599, -0.494, 22.792], [6.302, 9.931, 20.598], [9.076, 2.989, 20.478], [2.534, 6.309, 17.07], [2.789, -0.493, 24.314], [2.237, 6.664, 19.042], [-0.066, 1.262, 22.3], [2.463, 8.258, 22.499], [1.093, -0.396, 20.605], [9.186, 4.757, 23.887], [6.598, 3.008, 22.791], [5.183, 1.263, 22.307], [2.338, 2.908, 18.895], [6.5, 1.334, 18.856], [2.788, 6.507, 24.312], [10.107, 8.344, 20.203], [2.462, 4.758, 22.501], [3.816, 9.995, 20.417], [6.945, -0.359, 16.883], [9.004, -0.315, 20.2], [6.545, 7.212, 15.386], [0.043, 1.754, 16.676], [1.048, 1.116, 18.463], [10.285, 5.375, 16.151], [8.828, 7.355, 12.293], [8.702, 4.525, 15.563], [1.302, 4.813, 18.976], [3.564, 1.222, 18.618], [7.579, 3.502, 16.738], [5.206, 4.068, 16.869], [2.171, 6.341, 14.548], [3.462, 3.884, 15.215], [7.768, -0.026, 15.29], [6.278, 8.18, 18.68], [6.868, 9.256, 11.549], [1.735, 4.905, 15.871], [6.239, 6.474, 13.57], [9.058, 6.572, 20.406], [5.174, 5.762, 16.148], [3.23, 7.648, 15.652], [1.174, 9.664, 15.001]]}, "run_times": ["melt and quench of 2 cells with the learned potential PET-MAD, 64 runs (168 atoms): 2,907 to 5,144 s each on 4 vCPUs (AMD EPYC).", "r²SCAN relaxation, 128 runs (168 atoms): 144 to 926 s each on 16 vCPUs (AMD EPYC, Intel Xeon).", "HSE06 single point, 4 runs (168 atoms): 432 to 620 s each on 16 vCPUs (AMD EPYC)."]}